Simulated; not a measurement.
{"formula": "NaGaBr2", "space_group": "P4/mmm", "property": "relaxed structure and formation energy", "method": {"name": "r²SCAN+rVV10", "program": "dft"}, "notes": ["A learned potential took the relaxation's first steps, and DFT finished it. No distortion of lower symmetry was looked for, except any that an order of spins or orbitals brings, so the crystal may be unstable against one.", "The hull is built from a list of measured and predicted phases of these elements, in the same method. Most of those were relaxed by a learned potential and then loosely by DFT, which in a few left the potential's cell as it was.", "A label such as Br1 counts that element's sites, in the structure's order.", "The formation energy is relative to bcc Na, α-Ga and solid Br₂.", "Our list of phases has no other structure of this formula, so none was compared.", "The gap of a halide in r²SCAN+rVV10 is typically 25 to 35% too narrow, by our tests."], "structure": {"cell": {"a": 4.292, "c": 6.077}, "sites": [["Na", "1a", 0, 0, 0], ["Ga", "1d", 0.5, 0.5, 0.5], ["Br", "1b", 0, 0, 0.5], ["Br", "1c", 0.5, 0.5, 0]], "relaxed_in": "r²SCAN+rVV10", "before_relaxation": {"source": "a calculated one from the Alexandria database", "space_group": "P4/mmm", "cell": {"a": 4.398, "c": 6.175}, "sites": [["Na", "1a", 0, 0, 0], ["Ga", "1d", 0.5, 0.5, 0.5], ["Br", "1b", 0, 0, 0.5], ["Br", "1c", 0.5, 0.5, 0]]}}, "values": {"formation_energy_eV_per_atom": -1.118, "energy_above_hull_meV_per_atom": 119, "cohesive_energy_eV_per_atom": 2.9, "band_gap_eV": 1.47, "gap_is_direct": true, "least_direct_gap_eV": 1.47, "density_g_per_cm3": 3.75, "volume_Å3_per_atom": 27.99, "magnetic_order": "none", "dimensions_of_bonding": 3, "is_polar": false, "nearest_neighbours_Å": {"Ga–Br": 3.03, "Na–Br": 3.03}, "neighbours": {"Na": "6 Br (4 at 3.03 and 2 at 3.04 Å) [NaBr₆ octahedron]", "Ga": "6 Br (4 at 3.03 and 2 at 3.04 Å) [GaBr₆ octahedron]", "Br1": "4 Ga at 3.03 Å and 2 Na at 3.04 Å", "Br2": "4 Na at 3.03 Å and 2 Ga at 3.04 Å"}, "lowest_mixture_of_other_formulas": [{"formula": "NaGaBr3", "space_group": "P2_1/m", "share_of_atoms": 0.625, "formation_energy_eV_per_atom": -1.26, "structure_is_by_analogy": true}, {"formula": "NaBr", "space_group": "Fm-3m", "share_of_atoms": 0.25, "formation_energy_eV_per_atom": -1.8, "structure_is_from": "the Materials Project"}, {"formula": "Ga", "share_of_atoms": 0.125}], "energy_above_that_mixture_meV_per_atom": 119}, "notes_on_the_results": {"notes": ["Through its 6 Br, Na shares edges with 4 Na and 8 Ga, and corners with 6 Na (Na–Br–Na 180°). Through its 6 Br, Ga shares edges with 8 Na and 4 Ga, and corners with 6 Ga (Ga–Br–Ga 180°).", "No moments survive from a start with parallel spins.", "The band gap is direct, at R."], "on_the_method": {"known_error": "On compounds with a large volume per atom in our tests, it missed measured formation enthalpies by 0.06 eV per atom and volumes by 1.7% on average. Its competing phases and elements may have used any of our builds. Put on one zero, their energies agreed within 0.13 meV per atom in nine of ten, but about one magnetic run in fifty ended in another state."}}, "run_times": {"relaxation_and_ground_state": ["The learned potential PET-MAD, first guess at the structure, which DFT may not use (4 atoms): 9 s on 4 vCPUs (AMD EPYC).", "r²SCAN+rVV10 single point (4 atoms, 72 k-points, spin-polarised): 4 s on 4 vCPUs (Intel Xeon).", "r²SCAN+rVV10 relaxation, 2 runs (4 atoms): 8 s (360 k-points, 4 steps) and 12 s (72 k-points, 5 steps) on 4 vCPUs (Intel Xeon).", "r²SCAN+rVV10 single point with band energies, 3 runs (4 atoms, 96 k-points): from 4 s (bands at 7 k-points) to 9 s (bands at 79 k-points) on 4 vCPUs (Intel Xeon), summing to 20 s.", "Together these used 3.5 vCPU-minutes."]}}